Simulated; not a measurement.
{"formula": "Rb2NaAl6F21", "space_group": "C2", "property": "point defect", "of": {"defect": "Na on Al's site", "site": ["Al", "4c", 0.1867, 0.716, 0.307]}, "method": {"name": "r²SCAN supercell at one k-point, searched from several starting structures in PBEsol, corrected for its size, and set against HSE06's band edges", "program": "VASP 6.6.1, with our DFT code for the band edges and the permittivity, and pydefect 0.10.1 for the correction"}, "notes": ["Charges from +2 to −2 were calculated, in a supercell of 90 atoms whose images lie 10.1 Å apart. There, at one mean-value k-point, away from Γ, VASP relaxed 20 defect structures with PBEsol, and then, with r²SCAN, the best at each charge that the defect held. A relaxation stops, often at its first step in the second functional, once it is predicted to gain under 4 meV more in the first or 8 meV in the second, and that gain is counted. One that runs out of steps may have up to 50 meV left. The size correction (after Kumagai and Oba) uses a static permittivity taken as 4.8 to 11.6 by axis. In our DFT code's perturbation theory with r²SCAN a polar vibration is imaginary, at 26i cm⁻¹, so the crystal has no static permittivity of its own, and that vibration is taken as real and very soft. Of two sites it is on the one that is lowest at a charge of −2, by 0.28 eV in PBEsol. Its other charges were started only there, and on another site its levels may differ.", "Only the nearest neighbours are listed, so longer bonds may be left out.", "The remaining notes are on the crystal's structure and ground state.", "The gap of a halide in r²SCAN is typically 25 to 35% too narrow, by our tests."], "caution": "Some of these results are doubtful; see the notes after them.", "structure": {"cell": {"a": 12.044, "b": 6.975, "c": 10.149, "beta": 113.2}, "sites": [["Rb", "4c", 0.1368, 0, 0.9067], ["Na", "2a", 0, 0.4787, 0], ["Al", "4c", 0.0635, 0.4651, 0.6909], ["Al", "4c", 0.1867, 0.2154, 0.31], ["Al", "4c", 0.1867, 0.716, 0.307], ["F", "2b", 0, 0.5127, 0.5], ["F", "4c", 0.0347, 0.6489, 0.2861], ["F", "4c", 0.0526, 0.2839, 0.3397], ["F", "4c", 0.1075, 0.2239, 0.1252], ["F", "4c", 0.1231, 0.4222, 0.8757], ["F", "4c", 0.1402, 0.717, 0.12], ["F", "4c", 0.1454, 0.9647, 0.3118], ["F", "4c", 0.1603, 0.2833, 0.6641], ["F", "4c", 0.1754, 0.6495, 0.712], ["F", "4c", 0.2308, 0.4656, 0.3133], ["F", "4c", 0.2305, 0.7045, 0.4989]], "relaxed_in": "r²SCAN", "starting_structure": "a measured one from the Crystallography Open Database"}, "values": {"stable_charges": null, "transition_levels": null, "formation_energy_with_fermi_level_at_valence_band_top_eV": null, "formation_energy_with_fermi_level_in_mid_gap_eV": null}, "ground_state": {"method": "r²SCAN", "program": "our DFT code", "energy_above_hull_meV_per_atom": 1, "magnetic_order": "none"}, "notes_on_the_results": {"notes": ["By its imaginary polar vibration the perfect crystal would distort at 0 K, and these numbers are for the undistorted form.", "The band edges are HSE06's, by our DFT code, 9.6 eV apart. Aligned by the mean electrostatic potential, HSE06's valence-band top lies 1.14 eV below r²SCAN's, and its conduction-band bottom 0.19 eV above r²SCAN's, whose gap is 8.24 eV with the supercell's settings. Unless it is said below, a deep level stays put while those edges move, so its depth changes by that edge's shift.", "The defect's levels aren't settled, since at a charge of +2, +1 and 0 a run didn't finish or didn't settle.", "The study goes on without counting those runs of the defect, so none of the numbers below is settled. That leaves no calculated state at a charge of +1 and 0, though one there may be stable. It may lie far lower, so any formation energy below may be far too high, and any charge beyond those that were calculated is a guess. As the Fermi level rises through the gap, the defect's charge goes from 0 to −1, then −2. (0/−1) isn't settled: at a charge of 0, a state that holds its hole may be missing. (−1/−2) lies 4.96 eV above the valence-band top and 4.61 eV below the conduction-band bottom: its hole traps itself on a single F (one with 2 Na and 3 Rb neighbours). That comes from the closed shell's own orbital, counted from the band edge, which avoids the self-interaction that spreads such a carrier. This level moves with that edge, so HSE06's shift is no part of its depth. It isn't known whether the defect can turn positive.", "At a charge of −2, it has 6 F at 2.07 to 2.22 Å, where Al had 6 F at 1.75 to 1.82 Å. At a charge of −1 the defect has the trapped hole. 85% of its orbital is on one F, with 13% on another F nearby. The first F's 2 bonds to Na, of 2.21 Å, lengthen by between 0.11 and 0.70 Å, and its 3 bonds to Rb, of 2.62 to 3.12 Å, change by between −0.12 and +1.21 Å. The F moves 0.89 Å relative to those neighbours.", "Formation energy, not settled: −0.25 eV with the Fermi level in mid-gap (4.28 eV or less at the valence-band top and −9.64 eV at the conduction-band bottom), under the conditions of growth that favour the defect most, with chemical potentials, counted from the elements at 0 K, of −5.11 eV for Na and −12.21 eV for Al, in equilibrium with F₂ gas at 1000 K and 1 bar, solid AlF₃ from the Materials Project and solid Na₅Al₃F₁₄ from the Materials Project. Under the conditions that favour it least, it costs 8.40 eV more. Where the energy is below zero, the defect would form until it had moved the Fermi level. These energies put the crystal 1 meV per atom above its competing phases of other formulas, which is within the functional's error, so it is taken as level with them, which narrows the chemical potentials' range or fixes them.", "At a charge of −1 the defect can capture an electron from the conduction-band bottom, which frees 4.61 eV. Its luminescence isn't settled, since its levels aren't, so these numbers are only for information. The atoms then move, by 10.4 amu^½ Å in mass-weighted distance, and give 2.27 eV to phonons, so the emission peaks at 2.34 eV. Of that relaxation, 0.56 eV is the correction for the cell's size, mostly for the ions' polarisation beyond it. The motion and its forces are only those within the cell. By the forces that set off that motion, the phonons' mean energy is 43 meV, and so the Huang–Rhys factor is 53. That makes the band 0.73 eV wide at half its height in the cold, and 0.89 eV at 300 K. The two states' parabolas cross 0.60 eV up, which is the classical barrier to capture without light. Any error in HSE06's gap passes into these energies.", "At a charge of +2, +1 and 0 at least one starting structure didn't settle, or rearranged the whole cell, and is left out. It didn't settle on every site, so a lower one may have been missed."], "on_the_method": {"known_error": "This sort of defect wasn't checked systematically, but donors' levels deeper than 0.1 eV were 0.4 eV from measured ones on average, and anion vacancies' 0.6 eV; formation energies were 0.5 eV off for Schottky and Frenkel pairs, nearly all in halides, and a like calculation of neutral oxygen vacancies was 0.8 eV off."}}, "run_times": {"this_property": ["Our DFT code, r²SCAN single point (30 atoms, 24 k-points): 17 s on 4 vCPUs (Intel Xeon).", "Our DFT code, HSE06 single point with band energies (30 atoms, 15 k-points, bands at 1 k-point): 96 s on 16 vCPUs (AMD EPYC).", "Our DFT code, r²SCAN single point with band energies (30 atoms, 63 k-points, bands at 4 k-points): 12 s on 16 vCPUs (AMD EPYC).", "Our DFT code, r²SCAN DFPT Γ-point phonons, permittivity and Born charges with their ground state (30 atoms, 24 k-points, further k-points of its own for the field's response): 72 s on 16 vCPUs (AMD EPYC).", "pydefect, finite-size charge corrections, 26 runs: 2 to 8 s each on 4 vCPUs, summing to 80 s.", "Its runs, timed or not, include those on the perfect crystal, and any on an element, but not those behind its hull of competing phases."]}}